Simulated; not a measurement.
{"formula": "CaNiPdO4", "space_group": "Imma", "property": "altermagnetism and spin splitting", "method": {"name": "r²SCAN+U (U = 2.4 eV on Ni)", "program": "dft", "known_error": "Its classing of a given order agreed with a second analysis for all 137 antiferromagnets in our tests, so it is as sure as the calculated order and structure."}, "notes": ["These values belong to the calculated collinear order, which may well not be the real one, and another order would have others.", "The remaining notes are on the crystal's structure and ground state.", "In our tests on oxides of divalent Mn or Ni, the gap in r²SCAN with a U was mostly too narrow, by up to 1.8 eV.", "r²SCAN+U can choose the wrong magnetic order, or give one to a crystal that really has none."], "structure": {"cell": {"a": 6.092, "b": 6.129, "c": 9.197}, "sites": [["Ca", "4e", 0, 0.25, 0.6368], ["Ni", "4c", 0.25, 0.25, 0.25], ["Pd", "4a", 0, 0, 0], ["O", "8h", 0, 0.0265, 0.2183], ["O", "8i", 0.2149, 0.25, 0.0161]], "relaxed_in": "r²SCAN+U (U = 2.4 eV on Ni)", "starting_structure": "a calculated one from the Alexandria database"}, "values": {"is_altermagnet": false, "largest_spin_moment_within_a_sphere_μB": 1.69, "best_other_order_less_best_altermagnet_meV_per_magnetic_atom": -5.3}, "ground_state": {"method": "r²SCAN+U", "program": "dft", "energy_above_hull_meV_per_atom": 66, "magnetic_order": "antiferromagnetic"}, "notes_on_the_results": {"notes": ["In the calculated order, spins are parallel out to 3.05 Å, and opposed in all of the Ni–Ni pairs at 5.53 Å and in none at 6.09 Å. The real crystal's pattern can be another.", "It isn't an altermagnet, since a translation takes one spin's atoms to the other's, which makes the two spins' bands the same at every k-point. Of the orders that were searched, the best altermagnet lies 5.3 meV per Ni higher. That compares the best order of each sort on the structure and k-points of the search's rougher runs, and so leaves out what each gains by relaxing."]}}